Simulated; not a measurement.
{"material": "amorphous SiO₂/largely crystalline HfO₂ with an oxide layer of 75% Po and 25% Ra", "family": "dipole layers between amorphous silica and largely crystalline hafnia", "design": {"dopant": "Ra", "codopant": "Po", "share": 75}, "added_cations_1e14_per_cm2": {"Po": 5.44, "Ra": 1.81}, "method": "Learned potentials made this structure. NEP89 quenched the two films, and PET-MAD relaxed them, and then, with every mass set to 25 u, melted the middle of the stack at 5000 K, held it at 3200 K for 4.5 ps, cooled it to 1400 K in 9 ps and then to 100 K, and relaxed it. r²SCAN at 500 eV (PAW, Γ point, dipole correction) then relaxed it for up to 12 steps, towards 0.12 eV/Å. Atoms tagged 0 stayed where the potentials put them, and those tagged 2 moved as one body. The undoped stacks' and crystalline oxides' values were calculated beforehand in the DFT code, with the same PAW files. A threshold shift is the vacuum step of a blank, which is the same stack with a layer of HfO₂, less this stack's.", "check_against_measurements": "This method missed its check: for six elements, differences between mean shifts were 0.32 V off, where 0.25 was allowed and predicting no change gives 0.44. That supports a large change's direction, and not its size. The other quantities are unchecked. No measured shift was compared for Po. No measured shift was compared for Ra.", "limits": "There is no silicon channel, gate metal or fixed charge, and the layer was put at the interface by hand. The potentials have no explicit long-range electrostatics. PET-MAD's energies favour large dipoles more than r²SCAN's do, so it probably exaggerates differences between layers. The slab's free faces can set its gap. The melt's height is fixed by an assumed volume for each oxide, which the added thickness mostly repeats.", "note": "This is one small glass. Its step scatters from glass to glass by 0.6 to 1.2 V, depending on the layer, so only the mean of many is a prediction. A state's shares are as the DFT code divides it among the atoms, and another division would give other shares.", "zero_of_the_shifts": "The blank only adds HfO₂ to HfO₂, which should shift nothing, yet its vacuum step lies 0.26 ± 0.05 V from that of the stack with no layer, for an unknown cause. So the zero of these shifts is unsure by about that much, and those from the blank were mostly more negative than the measured ones.", "threshold_shift_of_all_cells_V": {"mean": -1.266, "standard_error": 0.074, "cells": 126, "mean_from_the_stack_with_no_layer": -0.997}, "r2SCAN": {"vacuum_step_hafnia_less_silica_eV": 0.468, "slab_gap_eV": 1.953, "highest_filled_state_shares": {"Si": 0.0, "O": 0.95, "Hf": 0.05, "Po": 0.0, "Ra": 0.0}, "lowest_empty_state_shares": {"Si": 0.04, "O": 0.47, "Hf": 0.01, "Po": 0.49, "Ra": 0.0}, "threshold_shift_V": -2.56, "largest_force_left_eV_per_angstrom": 0.555, "dopants": {"Po": {"effective_coordination_number": 4.14, "oxygen_bond_angstrom": 2.116, "share_of_its_oxygens_on_Si": 0.42, "share_of_its_oxygens_on_Hf": 0.69}, "Ra": {"effective_coordination_number": 8.2, "oxygen_bond_angstrom": 2.884, "share_of_its_oxygens_on_Si": 0.26, "share_of_its_oxygens_on_Hf": 0.79}}, "Si_O_Si_bridges": 41, "oxygens_on_one_Si": 14, "O_O_bonds": 0}, "structure_from_the_learned_potentials": {"cell_angstrom": [10.5, 10.5, 30.0], "elements": "Si O Si Si Si O O O O Si O O Si O O O O O Si O O Si O O Si Si O Si O Si O O O O Si O O Si O Si O O O Si Si O Si Si Si O Si O O O Si O O O O O O O O Si O O O O O Si O O O Hf Hf Hf Hf Hf Hf O Hf O Hf O O O O O Hf Hf O O O O Hf O O O Hf O O O O O Hf O O O O Hf Hf Hf Hf O O O O O O O O Hf O Hf O O O Hf O O O O Hf O O O O Hf O Hf O O Hf O Po O O O Ra Po O O O Po Po O O O O O O Ra Po Po O O", "tags": "1111011000111011111000110010011000100100011110010011110001100100001101111212212111112121222112222111121212112122121122111121122111221122222212221111111111111111111111", "positions_angstrom": [[10.143, 0.696, 11.257], [9.306, 10.15, 12.135], [6.382, 8.001, 11.928], [2.252, 7.227, 9.621], [8.864, 7.868, 6.496], [10.251, 2.103, 12.045], [1.575, 5.97, 10.41], [5.533, 2.681, 6.833], [7.373, 4.471, 6.193], [2.384, 2.802, 9.049], [1.329, 6.781, 13.083], [9.239, 3.97, 10.484], [4.854, 5.216, 11.921], [10.433, 10.126, 8.724], [5.571, 9.316, 12.384], [9.105, 1.146, 10.041], [9.39, 7.948, 10.299], [3.482, 1.965, 9.887], [8.041, 7.488, 9.563], [9.747, 3.645, 5.544], [7.304, 3.575, 8.638], [9.928, 2.061, 5.925], [7.283, 0.91, 13.752], [1.17, 0.167, 11.022], [4.35, 5.27, 8.953], [6.373, 3.944, 7.344], [2.198, 8.272, 10.863], [0.784, 9.171, 7.712], [3.167, 4.187, 8.834], [1.743, 5.68, 12.028], [0.735, 4.409, 12.233], [6.188, 0.344, 5.815], [8.029, 0.079, 7.66], [1.421, 7.861, 8.398], [0.1, 3.406, 11.152], [2.064, 2.247, 7.586], [4.922, 0.519, 8.167], [9.63, 10.001, 15.477], [10.311, 8.581, 6.575], [8.949, 4.845, 6.326], [3.718, 6.763, 9.033], [2.766, 9.633, 16.582], [5.975, 1.103, 10.515], [8.496, 4.553, 9.178], [4.608, 0.811, 9.715], [1.906, 10.106, 7.029], [2.13, 1.106, 6.452], [4.55, 10.206, 13.27], [5.07, 1.144, 6.667], [5.334, 5.141, 7.685], [2.53, 9.799, 11.229], [5.518, 6.652, 12.278], [3.793, 10.034, 10.264], [7.798, 5.892, 9.716], [7.746, 10.481, 6.054], [3.649, 1.097, 5.869], [9.071, 6.394, 5.821], [5.119, 4.928, 10.355], [5.439, 3.991, 12.85], [9.815, 1.931, 7.554], [0.899, 1.515, 5.454], [1.584, 7.682, 18.492], [9.45, 4.824, 7.883], [9.256, 0.728, 8.492], [8.181, 7.773, 7.981], [7.981, 8.925, 5.614], [3.273, 5.155, 12.291], [3.014, 9.95, 12.77], [8.751, 1.072, 5.337], [4.285, 9.115, 16.24], [6.747, 8.128, 10.345], [1.064, 2.987, 9.934], [1.696, 6.411, 20.973], [7.0, 9.118, 24.234], [8.323, 9.749, 20.769], [8.75, 6.534, 23.135], [5.247, 1.282, 23.132], [4.269, 3.054, 14.475], [5.247, 6.531, 23.136], [6.871, 8.69, 19.884], [5.039, 1.64, 17.14], [1.195, 0.012, 19.038], [7.949, 1.894, 15.516], [3.611, 5.74, 18.388], [1.746, 10.412, 24.603], [8.647, 6.403, 20.982], [0.002, 5.125, 22.656], [9.9, 8.666, 20.514], [10.499, 9.12, 24.235], [1.747, 6.532, 23.139], [10.495, 10.374, 22.65], [1.889, 1.331, 21.074], [3.78, 4.743, 15.407], [3.496, 10.369, 22.648], [10.499, 3.868, 24.236], [6.999, 2.395, 22.844], [1.746, 2.718, 24.66], [5.079, 6.39, 20.816], [10.426, 5.322, 20.401], [8.664, 10.129, 18.808], [4.771, 1.362, 13.04], [8.75, 7.969, 24.662], [1.263, 3.788, 20.174], [5.247, 10.41, 24.605], [7.329, 9.148, 17.703], [10.499, 7.65, 22.844], [8.313, 3.605, 16.858], [6.732, 7.136, 17.927], [8.746, 10.411, 24.609], [8.473, 5.886, 17.286], [8.749, 1.282, 23.134], [3.499, 9.118, 24.233], [10.476, 8.827, 18.668], [1.748, 7.972, 24.663], [5.031, 1.262, 20.949], [3.785, 8.9, 19.96], [7.0, 10.368, 22.649], [3.497, 7.644, 22.847], [7.298, 4.99, 18.85], [10.02, 5.61, 18.49], [9.054, 7.872, 17.483], [6.882, 6.655, 20.047], [10.498, 2.402, 22.842], [3.468, 0.244, 20.412], [5.356, 9.817, 17.247], [6.999, 7.645, 22.845], [8.745, 5.16, 24.606], [3.05, 7.14, 19.723], [8.869, 1.159, 21.01], [9.773, 1.094, 15.188], [5.248, 2.718, 24.659], [3.494, 5.117, 22.653], [0.144, 2.129, 20.334], [5.061, 3.439, 17.899], [6.996, 5.119, 22.651], [3.497, 2.395, 22.845], [5.246, 5.16, 24.609], [3.497, 3.867, 24.236], [8.75, 2.719, 24.662], [1.745, 1.284, 23.131], [4.22, 7.511, 16.217], [5.248, 7.969, 24.659], [6.998, 3.866, 24.234], [1.748, 5.161, 24.615], [1.702, 0.808, 17.222], [10.133, 8.869, 14.432], [7.756, 7.816, 12.814], [9.956, 2.098, 18.465], [1.516, 6.988, 15.711], [8.023, 2.897, 18.796], [3.497, 1.185, 18.492], [9.222, 3.67, 20.467], [8.144, 3.36, 14.02], [5.033, 5.473, 16.936], [8.299, 5.372, 14.036], [8.071, 9.867, 15.914], [7.03, 1.295, 17.308], [9.667, 5.678, 15.489], [3.464, 1.796, 15.765], [5.867, 2.62, 15.398], [4.678, 9.747, 14.789], [3.933, 3.748, 20.41], [9.787, 8.19, 12.394], [6.74, 2.078, 12.245], [0.204, 9.776, 16.722], [7.065, 5.856, 15.518]]}, "structure_after_r2SCAN": {"cell_angstrom": [10.5, 10.5, 30.0], "elements": "Si O Si Si Si O O O O Si O O Si O O O O O Si O O Si O O Si Si O Si O Si O O O O Si O O Si O Si O O O Si Si O Si Si Si O Si O O O Si O O O O O O O O Si O O O O O Si O O O Hf Hf Hf Hf Hf Hf O Hf O Hf O O O O O Hf Hf O O O O Hf O O O Hf O O O O O Hf O O O O Hf Hf Hf Hf O O O O O O O O Hf O Hf O O O Hf O O O O Hf O O O O Hf O Hf O O Hf O Po O O O Ra Po O O O Po Po O O O O O O Ra Po Po O O", "tags": "1111011000111011111000110010011000100100011110010011110001100100001101111212212111112121222112222111121212112122121122111121122111221122222212221111111111111111111111", "positions_angstrom": [[10.05, 0.687, 11.292], [9.133, 10.219, 12.153], [6.472, 7.942, 11.973], [2.231, 7.185, 9.604], [8.864, 7.868, 6.496], [10.242, 2.096, 12.043], [1.48, 5.935, 10.328], [5.533, 2.681, 6.833], [7.373, 4.471, 6.193], [2.384, 2.802, 9.049], [0.897, 6.666, 13.004], [9.284, 4.012, 10.492], [4.8, 5.247, 11.933], [10.433, 10.126, 8.724], [5.55, 9.185, 12.451], [9.08, 1.158, 10.028], [9.43, 7.855, 10.312], [3.486, 1.976, 9.891], [8.072, 7.469, 9.574], [9.747, 3.645, 5.544], [7.304, 3.575, 8.638], [9.928, 2.061, 5.925], [7.097, 0.85, 13.747], [1.058, 0.031, 11.123], [4.35, 5.27, 8.953], [6.373, 3.944, 7.344], [2.205, 8.176, 10.89], [0.784, 9.171, 7.712], [3.167, 4.187, 8.834], [1.647, 5.715, 11.96], [0.958, 4.248, 12.167], [6.188, 0.344, 5.815], [8.029, 0.079, 7.66], [1.421, 7.861, 8.398], [0.127, 3.362, 11.123], [2.064, 2.247, 7.586], [4.922, 0.519, 8.167], [9.35, 9.615, 15.621], [10.311, 8.581, 6.575], [8.949, 4.845, 6.326], [3.718, 6.763, 9.033], [2.62, 9.322, 16.544], [5.904, 1.004, 10.571], [8.502, 4.552, 9.183], [4.563, 0.775, 9.719], [1.906, 10.106, 7.029], [2.13, 1.106, 6.452], [4.51, 10.086, 13.313], [5.07, 1.144, 6.667], [5.334, 5.141, 7.685], [2.47, 9.718, 11.253], [5.729, 6.523, 12.336], [3.663, 10.034, 10.226], [7.768, 5.88, 9.686], [7.746, 10.481, 6.054], [3.649, 1.097, 5.869], [9.071, 6.394, 5.821], [5.086, 4.935, 10.367], [5.129, 3.886, 12.8], [9.815, 1.931, 7.554], [0.899, 1.515, 5.454], [1.388, 7.485, 18.673], [9.45, 4.824, 7.883], [9.256, 0.728, 8.492], [8.181, 7.773, 7.981], [7.981, 8.925, 5.614], [3.251, 5.599, 12.25], [2.985, 9.801, 12.783], [8.751, 1.072, 5.337], [4.181, 8.9, 16.228], [6.793, 8.124, 10.383], [1.025, 2.894, 9.873], [1.643, 6.004, 20.978], [6.97, 8.779, 24.248], [7.965, 9.483, 20.782], [8.72, 6.195, 23.149], [5.218, 0.943, 23.146], [4.019, 2.93, 14.48], [5.218, 6.193, 23.15], [6.688, 8.192, 19.916], [4.868, 1.479, 17.1], [0.965, -0.197, 19.11], [7.772, 1.906, 15.483], [3.471, 5.628, 18.263], [1.717, 10.074, 24.617], [8.644, 6.017, 20.987], [-0.027, 4.786, 22.67], [9.584, 8.484, 20.631], [10.47, 8.782, 24.248], [1.718, 6.193, 23.153], [10.466, 10.036, 22.664], [1.896, 0.991, 21.093], [3.486, 4.585, 15.374], [3.467, 10.031, 22.662], [10.47, 3.53, 24.25], [6.97, 2.056, 22.858], [1.717, 2.38, 24.674], [4.972, 6.016, 20.825], [10.38, 4.902, 20.429], [8.272, 9.872, 18.807], [4.62, 1.243, 13.034], [8.72, 7.631, 24.676], [1.154, 3.346, 20.173], [5.218, 10.072, 24.619], [7.074, 8.654, 17.773], [10.47, 7.312, 22.858], [8.279, 3.341, 16.899], [6.466, 6.616, 17.986], [8.717, 10.072, 24.623], [8.441, 5.465, 17.398], [8.72, 0.944, 23.148], [3.47, 8.78, 24.247], [10.258, 8.58, 18.812], [1.719, 7.633, 24.677], [5.094, 0.88, 20.929], [3.704, 8.596, 19.982], [6.971, 10.03, 22.663], [3.468, 7.306, 22.861], [7.315, 4.559, 18.947], [10.05, 5.146, 18.471], [8.87, 7.435, 17.822], [6.81, 6.189, 20.139], [10.469, 2.064, 22.856], [3.482, -0.064, 20.465], [5.191, 9.51, 17.339], [6.97, 7.306, 22.859], [8.716, 4.822, 24.62], [2.963, 6.848, 19.772], [8.779, 0.824, 21.005], [9.376, 0.72, 15.349], [5.219, 2.38, 24.673], [3.465, 4.779, 22.667], [0.11, 1.657, 20.346], [4.923, 3.227, 17.902], [6.967, 4.78, 22.665], [3.468, 2.057, 22.859], [5.217, 4.821, 24.622], [3.468, 3.528, 24.25], [8.721, 2.381, 24.676], [1.716, 0.945, 23.145], [4.219, 7.303, 16.064], [5.219, 7.631, 24.673], [6.969, 3.528, 24.248], [1.719, 4.823, 24.629], [1.55, 0.464, 17.27], [10.018, 8.646, 14.48], [7.88, 7.776, 12.804], [9.894, 1.755, 18.443], [1.432, 6.667, 15.968], [8.023, 2.496, 18.872], [3.354, 0.871, 18.473], [9.143, 3.253, 20.466], [8.006, 3.352, 13.94], [4.906, 5.295, 16.877], [8.301, 5.354, 14.112], [7.864, 9.1, 15.988], [6.837, 1.087, 17.06], [9.621, 5.376, 15.56], [3.278, 1.628, 15.766], [5.666, 2.638, 15.358], [4.611, 9.699, 14.855], [3.765, 3.434, 20.404], [9.853, 8.308, 12.412], [6.532, 2.04, 12.295], [-0.027, 9.43, 16.836], [7.018, 5.682, 15.565]]}, "run_times": ["melt and quench of 2 cells with the learned potential PET-MAD, 64 runs (166 atoms): 2,063 to 6,003 s each on 4 vCPUs (AMD EPYC, Intel Xeon).", "r²SCAN relaxation, 128 runs (166 atoms): 557 to 3,109 s each on 16 vCPUs (AMD EPYC, Intel Xeon).", "HSE06 single point, 4 runs (166 atoms): 847 to 1,569 s each on 16 vCPUs (AMD EPYC, Intel Xeon)."]}